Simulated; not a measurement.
{"series": "Capture at the levels of Mg_Ga–Mn_Ga in wurtzite GaN", "what_changes": "the charge", "about": "These values are gathered from the members' own records, and the series may have further members that aren't given here. A pair of members is compared in the methods that have both. The methods disagree on it if two put it in opposite orders, each by more than any stated margin, and it's otherwise too close to tell if one is within that margin. Signs are counted likewise. A percentage is null where the mean size is within the margin. Agreement between methods doesn't show that they're right.", "quantities": [{"quantity": "the level above the valence band, in eV", "methods_and_checks": ["DFT, in supercells of 120 to 224 sites, with the screened hybrid HSE06, r²SCAN with 1/ε∞ of exact exchange (DD-r²SCAN), the middle-range hybrid HISS and plain r²SCAN. Each has its own band edges and its own curves, along the line between the two charges' minima. A small v is a vacancy. HSE06's levels passed their lab check, missing 55 measured ones, mostly in Si, Ge and GaN, by 0.13 eV on average (10% of the gap), while HISS's and r²SCAN's failed it. HSE06's differences within a host missed by 0.14 eV, nearly their own mean size, its only three in oxides were about 0.4 eV too shallow, and no gate oxide or silicon nitride was checked."], "members": [{"member": "(+1/0)", "HSE06": 0.86, "r²SCAN": 0.79}, {"member": "(0/-1)", "HSE06": 1.32, "DD-r²SCAN": 1.47, "HISS": 1.31, "r²SCAN": 1.24}, {"member": "(-1/-2)", "note": "Its own record has further notes.", "HSE06": 2.25, "DD-r²SCAN": 2.4, "HISS": 2.35, "r²SCAN": 2.03}]}, {"quantity": "the mean of the two charges' relaxation energies, in eV", "methods_and_checks": ["DFT, in supercells of 120 to 224 sites, with the screened hybrid HSE06, r²SCAN with 1/ε∞ of exact exchange (DD-r²SCAN), the middle-range hybrid HISS and plain r²SCAN. Each has its own band edges and its own curves, along the line between the two charges' minima. A small v is a vacancy. These missed their lab check: 20 in HSE06, mostly in GaN, were too large by 0.17 eV on average (53% of their mean), as an offset and not a factor, though changes within a host were good to 28%."], "members": [{"member": "(+1/0)", "DD-r²SCAN": 0.69, "HISS": 0.73, "r²SCAN": 0.61}, {"member": "(0/-1)", "HSE06": 0.66, "DD-r²SCAN": 0.65, "HISS": 0.69, "r²SCAN": 0.59}, {"member": "(-1/-2)", "note": "Its own record has further notes.", "HSE06": 0.71, "DD-r²SCAN": 0.71, "HISS": 0.78, "r²SCAN": 0.62}]}, {"quantity": "the classical barrier to capturing an electron, in eV, where the level is in the gap and the curves give one under 2.5", "methods_and_checks": ["DFT, in supercells of 120 to 224 sites, with the screened hybrid HSE06, r²SCAN with 1/ε∞ of exact exchange (DD-r²SCAN), the middle-range hybrid HISS and plain r²SCAN. Each has its own band edges and its own curves, along the line between the two charges' minima. A small v is a vacancy. These missed their lab check: half of 16 in HSE06 were 0.12 to 2.3 eV where the measured activation energy is under 0.09, so a high one doesn't show that the real capture is slow."], "members": [{"member": "(+1/0)", "note": "HSE06's, DD-r²SCAN's, HISS's and r²SCAN's rest on an extended curve."}, {"member": "(0/-1)", "note": "DD-r²SCAN's and HISS's rest on an extended curve.", "r²SCAN": 0.09}, {"member": "(-1/-2)", "note": "Its own record has further notes.", "HSE06": 0.02, "DD-r²SCAN": 0.09, "r²SCAN": 0.04}]}, {"quantity": "the classical barrier to capturing a hole, in eV, where the level is in the gap and the curves give one under 2.5", "methods_and_checks": ["DFT, in supercells of 120 to 224 sites, with the screened hybrid HSE06, r²SCAN with 1/ε∞ of exact exchange (DD-r²SCAN), the middle-range hybrid HISS and plain r²SCAN. Each has its own band edges and its own curves, along the line between the two charges' minima. A small v is a vacancy. These missed their lab check: half of 16 in HSE06 were 0.12 to 2.3 eV where the measured activation energy is under 0.09, so a high one doesn't show that the real capture is slow."], "members": [{"member": "(+1/0)", "note": "r²SCAN's rests on an extended curve.", "HSE06": 0.02, "DD-r²SCAN": 0.08, "HISS": 0.02, "r²SCAN": 0.02}, {"member": "(0/-1)", "note": "HSE06's, DD-r²SCAN's, HISS's and r²SCAN's rest on an extended curve."}, {"member": "(-1/-2)", "note": "Its own record has further notes. HSE06's, DD-r²SCAN's, HISS's and r²SCAN's rest on an extended curve."}]}]}